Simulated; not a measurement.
{"title": "The resistivity that dilute Cl adds to ScAl", "method": "Plane-wave PAW DFT in our DFT code, at 570 eV with a Fermi–Dirac smearing of 0.1 eV. In a small cell of 64 sites, r²SCAN relaxed each defect from one or more shaken starts with no symmetry, and the lowest end was searched for lower electronic and magnetic states in each functional but LAK, which is run without spin, and only where r²SCAN finds no moment. A moment that gains under 0.01 eV is dropped. That form, and up to two within 0.2 eV of it, were then relaxed with their symmetry held in a large cell of 216 sites at the crystal's own lattice, which chose between them. The resistivity is that of a lone defect in the infinite metal, to all orders in the large cell's self-consistent potential (on 3×3×3 k-points), and is averaged over its equivalent sites and orientations. One at.% is one defect for each 100 of the crystal's atoms. At the Sc site, a separate search in that small cell began with the guest in holes beside the empty site, or in the place of an unlike neighbour that had moved onto it. A few of its lowest new ends were further starts, and were ranked in the large cell too. One is taken if it's lower by about 0.02 eV or more. At the Sc site, a lower form of another sort, with the guest well off that site or a host atom off its own, is given separately, as a pair. Its gain is from the final runs, while the energies of the next lowest ends are the relaxations', so the two can differ. PBEsol, RPBE and LAK take the same structure, scaled to their own volume of the crystal. It's the cold, dilute limit, with no phonons, clusters or Kondo effect, and with no spin–orbit coupling unless that is named.", "our tests": "In our r²SCAN tests on about ten symmetric defects in six good metals, a denser mesh or a smearing of 0.04 eV changed the resistivity by at most 2%, and a cell of half the size by at most 4% (or 5% for one very weak scatterer). On 28 impurities' places, about twice as many fresh starts of the same kinds found nothing lower by more than about 0.01 eV, but other kinds of start often did. The functionals' spread is no bound on the error. Every guest between the sites also had a separate search, which began with it in a host atom's place. That found a lower form for about one in twelve, all in compounds, and their records give that form or tell of it. About half of all the guests between the sites also had a wider search in VASP, which led to a form lower than ours for about 4% of them, so some of the rest probably have one too. Where H, B, C, N, O, F, P, S, Cl or Ar stands for a host atom, it was also searched from farther off that site. That found a lower form or pair at about one site in five, as their records say. Other guests had that search only in a few roomy hosts. About 600 of the searched sites also had a wider search in VASP, which led to a still lower form or pair at about 4% of them, so some of the rest probably have one too.", "lab check": "This method passed its lab check on elemental metals. The main method differed from the measured residual resistivities of 67 solutes and vacancies, in 12 elemental metals, by 30% on average, where our limit for passing is 35%. The 6 vacancies were off by a factor of 1.6 on average (5 too high), and the 12 solutes in cobalt by a factor of 1.6 on average (11 too low). The worst was a magnetic solute, too low by a factor of 4.9 in r²SCAN, but within a quarter in three other functionals. The main method differed from 6 less certain values, among them Ru's only two, by a factor of 2.3 on average. We found no measurement for Rh, Ir or a compound.", "host": {"formula": "ScAl", "structure": "CsCl type", "space group": "Pm-3m (221)", "a, b and c in r²SCAN, Å": [3.371, 3.371, 3.371]}, "defects": [{"defect": "Cl between the sites", "the added resistivity in the dilute limit, in µΩ·cm per at.%, as a mean over directions": {"r²SCAN": 20.9, "PBEsol": 22.7, "RPBE": 20.2, "LAK": 19.9}, "the methods' range, as % of their mean": 13, "that resistivity from the small cell, in r²SCAN": {"relaxed": 19.2}, "the relaxed defect, in r²SCAN": {"nearest atoms' distances from it, Å (and those of their sites in the perfect crystal)": ["2 Al at 2.29 (1.69)", "4 Sc at 2.45 (2.38)"], "largest move of a host atom, Å": 0.61, "swelling of the crystal at a fixed number of sites, Å³, from the stress": 25.2, "Bader charge, e": -1.41, "host atoms' median Bader charges, e": {"Sc": 1.28, "Al": -1.28}}, "search": {"starts": 4, "of which ended in this form": 4}}, {"defect": "Cl on the Sc site", "the added resistivity in the dilute limit, in µΩ·cm per at.%, as a mean over directions": {"r²SCAN": 49.3, "PBEsol": 51.5, "RPBE": 48.8, "LAK": 48.6}, "the methods' range, as % of their mean": 6, "that resistivity from the small cell, in r²SCAN": {"relaxed": 52.7, "with the host's atoms left on their sites": 31.1}, "the relaxed defect, in r²SCAN": {"nearest atoms' distances from it, Å (and those of their sites in the perfect crystal)": ["3 Sc at 2.61 (3.11)", "1 Al at 3.06 (2.42)", "3 Al at 3.12 (2.79)", "3 Al at 3.15 (3.12)", "1 Al at 3.19 (3.42)"], "largest move of a host atom, Å": 0.64, "distance from the site's middle, Å": 0.5, "swelling of the crystal at a fixed number of sites, Å³, from the stress": 11.6, "Bader charge, e": -0.94, "host atoms' median Bader charges, e": {"Sc": 1.28, "Al": -1.28}}, "search": {"starts": 2, "of which ended in this form": 2}, "doubts": ["Some of these results are doubtful; see the notes after them."], "notes_on_the_results": {"doubts": ["Even the large cell's outer half moves by 0.06 Å (rms), where under 0.01 is usual, so the defect's resistivity and energy may depend on the cell.", "In r²SCAN it's only metastable, since the same atoms are 0.22 eV lower as a pair: Cl at a vacancy of Al, near Al on the Sc site."]}}, {"defect": "Cl bound to a vacancy on the Al site", "the added resistivity in the dilute limit, in µΩ·cm per at.%, as a mean over directions": {"r²SCAN": 22.3, "PBEsol": 24.5, "RPBE": 21.8, "LAK": 21.2}, "the methods' range, as % of their mean": 15, "that resistivity from the small cell, in r²SCAN": {"relaxed": 22.0, "with the host's atoms left on their sites": 22.4}, "the relaxed defect, in r²SCAN": {"nearest atoms' distances from it, Å (and those of their sites in the perfect crystal)": ["1 Al at 2.43 (2.15)", "4 Sc at 2.48 (2.43)"], "largest move of a host atom, Å": 0.28, "distance from the site's middle, Å": 1.22, "swelling of the crystal at a fixed number of sites, Å³, from the stress": 12.5, "Bader charge, e": -1.16, "host atoms' median Bader charges, e": {"Sc": 1.28, "Al": -1.28}}, "search": {"starts": 2, "of which ended in this form": 2}}], "lower pairs": [{"defect": "Cl at a vacancy of Al, near Al on the Sc site", "the added resistivity in the dilute limit, in µΩ·cm per at.%, as a mean over directions": {"r²SCAN": 49.9, "PBEsol": 53.7, "RPBE": 53.5, "LAK": 49.4}, "the methods' range, as % of their mean": 8, "its energy less that of Cl on the Sc site, which has the same atoms, eV": {"r²SCAN": -0.22, "PBEsol": -0.2, "RPBE": -0.09}, "that resistivity from the small cell, in r²SCAN": {"relaxed": 67.1}, "the relaxed defect, in r²SCAN": {"nearest atoms' distances from it, Å (and those of their sites in the perfect crystal)": ["1 Al at 2.44 (2.16)", "1 Sc at 2.48 (2.47)", "1 Sc at 2.49 (2.39)", "2 Sc at 2.49 (2.43)"], "largest move of a host atom, Å": 2.5, "distance from the site's middle, Å": 3.78, "its distance from the nearest site, which is Al's, Å": 1.22, "host atoms that moved over 1 Å": ["Al by 2.50 Å, to 0.43 Å from the nearest site, which is Sc's"], "swelling of the crystal at a fixed number of sites, Å³, from the stress": 7.2, "Bader charge, e": -1.15, "host atoms' median Bader charges, e": {"Sc": 1.28, "Al": -1.28}}, "search": {"starts": 4, "of which ended in this form": 2, "next lowest ends, in r²SCAN": [{"eV higher, in the large cell": 0.25, "nearest atoms": {"Sc": 3, "Al": 8}, "shortest distance, Å": 2.61}]}, "doubts": ["Some of these results are doubtful; see the notes after them."], "notes_on_the_results": {"doubts": ["The small cell's value is 34% higher, so the large one's may not have converged.", "Even the large cell's outer half moves by 0.04 Å (rms), where under 0.01 is usual, so the defect's resistivity and energy may depend on the cell."]}}], "where it sits": {"about": "Each place's energy over the lowest one's, in eV, with any host atom that it replaces returned to the crystal. Vibrations are left out, and this doesn't say how much dissolves. Those of the lower pairs that have a displaced host atom are left out of all this, and can be the lowest near a bound. The energies depend on the host's chemical potentials, and are given at the two outer bounds, where one of its own point defects costs nothing. A compound that forms a second phase first can stop an eV or more short of either. A functional is left out if those defects lack it, or if in it they would form by themselves. A place that is lowest at both bounds is lowest at any composition, and otherwise these don't settle it.", "at the bound that is rich in Sc": {"between the sites": {"r²SCAN": 1.58, "PBEsol": 1.47, "RPBE": 1.53}, "on the Sc site": {"r²SCAN": 1.86, "PBEsol": 1.89, "RPBE": 1.55}, "bound to a vacancy on the Al site": {"r²SCAN": 0.0, "PBEsol": 0.0, "RPBE": 0.0}}, "at the bound that is rich in Al": {"between the sites": {"r²SCAN": 0.66, "PBEsol": 0.54, "RPBE": 0.84}, "on the Sc site": {"r²SCAN": 0.0, "PBEsol": 0.0, "RPBE": 0.0}, "bound to a vacancy on the Al site": {"r²SCAN": 0.03, "PBEsol": 0.03, "RPBE": 0.15}}, "halfway between those": {"between the sites": {"r²SCAN": 1.1, "PBEsol": 0.99, "RPBE": 1.11}, "on the Sc site": {"r²SCAN": 0.92, "PBEsol": 0.93, "RPBE": 0.7}, "bound to a vacancy on the Al site": {"r²SCAN": 0.0, "PBEsol": 0.0, "RPBE": 0.0}}}, "series": ["The resistivity of Cl between the sites in conductors for wiring", "The resistivity of foreign atoms between the sites of ScAl", "The resistivity of Cl in place of an atom in conductors for wiring", "The resistivity of foreign atoms on the Sc site of ScAl", "The resistivity of foreign atoms on the Al site of ScAl", "The resistivity of Cl paired with a vacancy or a displaced atom in conductors for wiring"], "structures, in r²SCAN": {"crystal": {"primitive vectors, Å": [[3.3712, 0.0, 0.0], [0.0, 3.3712, 0.0], [0.0, 0.0, 3.3712]], "atoms, Å": ["Sc 1.6856 1.6856 1.6856", "Al 0 0 0"], "supercell, in primitive vectors": [[3, 3, 3], [-3, 3, -3], [-3, 3, 3]]}, "Cl between the sites": {"place in the crystal, Å": [0.0, 0.0, 1.686], "nearest atoms, from there": ["Cl 0 0 0", "Al 0 0 2.294", "Al 0 0 -2.294", "Sc -1.736 -1.736 0", "Sc 1.736 1.736 0", "Sc 1.736 -1.736 0", "Sc -1.736 1.736 0", "Al 3.331 0 1.753", "Al 3.331 0 -1.753", "Al -3.331 0 1.753", "Al 0 3.331 -1.753", "Al 0 3.331 1.753", "Al 0 -3.331 -1.753", "Al 0 -3.331 1.753", "Al -3.331 0 -1.753", "Sc 1.76 1.76 3.468", "Sc 1.76 1.76 -3.468", "Sc -1.76 -1.76 3.468", "Sc -1.76 1.76 3.468", "Sc 1.76 -1.76 3.468", "Sc 1.76 -1.76 -3.468", "Sc -1.76 -1.76 -3.468", "Sc -1.76 1.76 -3.468", "Al 0 0 5.066", "Al 0 0 -5.066"]}, "Cl on the Sc site": {"place in the crystal, Å": [1.686, 1.686, 1.686], "nearest atoms, from there": ["Cl 0.287 0.287 0.287", "Al -1.552 -1.552 -1.552", "Sc 0.109 0.109 2.889", "Sc 2.889 0.109 0.109", "Sc 0.109 2.889 0.109", "Al -1.722 -1.722 1.657", "Al 1.657 -1.722 -1.722", "Al -1.722 1.657 -1.722", "Al 1.832 -1.941 1.832", "Al 1.832 1.832 -1.941", "Al -1.941 1.832 1.832", "Sc 0.039 0.039 -3.387", "Sc 0.039 -3.387 0.039", "Sc -3.387 0.039 0.039", "Al 2.055 2.055 2.055", "Sc -3.319 -3.319 -0.049", "Sc -0.049 -3.319 -3.319", "Sc -3.319 -0.049 -3.319", "Sc 3.339 -3.405 -0.066", "Sc -0.066 3.339 -3.405", "Sc 3.339 -0.066 -3.405", "Sc -3.405 3.339 -0.066", "Sc -3.405 -0.066 3.339", "Sc -0.066 -3.405 3.339", "Sc 3.409 -0.066 3.409", "Sc 3.409 3.409 -0.066", "Sc -0.066 3.409 3.409"]}, "Cl bound to a vacancy on the Al site": {"place in the crystal, Å": [0.0, 0.0, 0.0], "nearest atoms, from there": ["Cl 0 1.218 0", "Sc -1.66 -1.635 1.66", "Sc 1.66 -1.635 1.66", "Sc 1.66 -1.635 -1.66", "Sc -1.66 -1.635 -1.66", "Sc 1.728 1.655 -1.728", "Sc 1.728 1.655 1.728", "Sc -1.728 1.655 -1.728", "Sc -1.728 1.655 1.728", "Al 0 -3.318 0", "Al 0 -0.003 3.403", "Al 0 -0.003 -3.403", "Al 3.403 -0.003 0", "Al -3.403 -0.003 0", "Al 0 3.647 0", "Al 3.365 -3.342 0", "Al -3.365 -3.342 0", "Al 0 -3.342 3.365", "Al 0 -3.342 -3.365", "Al 0 3.354 -3.382", "Al 3.382 3.354 0", "Al -3.382 3.354 0", "Al 0 3.354 3.382", "Al 3.401 -0.017 3.401", "Al 3.401 -0.017 -3.401", "Al -3.401 -0.017 3.401", "Al -3.401 -0.017 -3.401"]}, "Cl at a vacancy of Al, near Al on the Sc site": {"place of the site that lost its atom, Å": [1.686, 1.686, 1.686], "nearest atoms, from there": ["Al 0.269 -0.192 -0.269", "Al -1.454 1.422 1.454", "Al -1.553 -1.495 1.553", "Al -1.577 1.51 -1.575", "Al 1.575 1.51 1.577", "Al 1.598 -1.571 1.675", "Al -1.675 -1.571 -1.598", "Al 1.686 1.637 -1.686", "Sc -0.01 -3.318 0.01", "Sc 0.087 -0.073 -3.323", "Sc 3.323 -0.073 -0.087", "Sc 0.039 3.358 -0.039", "Sc 0.007 0 3.504", "Sc -3.504 0 -0.007", "Cl 1.717 -2.901 -1.717", "Sc -3.292 3.274 0.011", "Sc -0.011 3.274 3.292", "Sc -3.302 0.018 3.302", "Sc -3.345 -3.309 0.042", "Sc -0.042 -3.309 3.345", "Sc -0.021 3.325 -3.338", "Sc 3.338 3.325 0.021", "Sc 3.335 0.014 3.376", "Sc -3.376 0.014 -3.335", "Sc 3.407 -3.35 0.058", "Sc -0.058 -3.35 -3.407", "Sc 3.395 -0.03 -3.395", "Al 1.71 -5.337 -1.71", "Sc 3.45 -3.362 -3.45"]}}, "run_times": ["r²SCAN relaxation of the perfect crystal in our DFT code (2 atoms): 9 s on 8 vCPUs (AMD EPYC).", "r²SCAN relaxations from several starts, without symmetry, in our DFT code, 5 runs (64 to 65 atoms): 299 to 850 s each on 16 vCPUs (AMD EPYC, Intel Xeon, Intel Xeon 6975P-C).", "r²SCAN search for lower electronic states in our DFT code, 4 runs (64 to 65 atoms): 225 to 349 s each on 16 vCPUs (AMD EPYC, Intel Xeon, Intel Xeon 6975P-C).", "PBEsol stresses of the perfect crystal, for its volume, in our DFT code (2 atoms): 14 s on 8 vCPUs (AMD EPYC).", "PBEsol search for lower electronic states in our DFT code, 4 runs (64 to 65 atoms): 80 to 281 s each on 16 vCPUs (AMD EPYC, Intel Xeon, Intel Xeon 6975P-C).", "RPBE stresses of the perfect crystal, for its volume, in our DFT code (2 atoms): 13 s on 8 vCPUs (AMD EPYC).", "RPBE search for lower electronic states in our DFT code, 4 runs (64 to 65 atoms): 144 to 258 s each on 16 vCPUs (AMD EPYC, AMD EPYC 9755, Intel Xeon, Intel Xeon 6975P-C).", "r²SCAN relaxation in our DFT code, 3 runs (216 to 217 atoms): 329 to 947 s each on 16 vCPUs (AMD EPYC 9755, Intel Xeon 6975P-C, Intel Xeon Platinum 8488C).", "r²SCAN residual resistivity in our DFT code, 9 runs (64 to 217 atoms): 46 to 650 s each on 16 vCPUs (AMD EPYC, AMD EPYC 9755, Intel Xeon, Intel Xeon 6975P-C).", "PBEsol residual resistivity in our DFT code, 3 runs (216 to 217 atoms): 357 to 519 s each on 16 vCPUs (Intel Xeon, Intel Xeon 6975P-C).", "RPBE residual resistivity in our DFT code, 3 runs (216 to 217 atoms): 330 to 830 s each on 16 vCPUs (AMD EPYC, Intel Xeon).", "LAK stresses of the perfect crystal, for its volume, in our DFT code (2 atoms): 16 s on 8 vCPUs (AMD EPYC).", "LAK residual resistivity in our DFT code, 3 runs (216 to 217 atoms): 260 to 855 s each on 16 vCPUs (AMD EPYC, AMD EPYC 9755).", "r²SCAN single point on the perfect supercell in our DFT code, 2 runs (64 to 216 atoms): 10 to 65 s each on 16 vCPUs (AMD EPYC, Intel Xeon).", "PBEsol single point on the perfect supercell in our DFT code (216 atoms): 70 s on 16 vCPUs (Intel Xeon Platinum 8488C).", "RPBE single point on the perfect supercell in our DFT code (216 atoms): 50 s on 16 vCPUs (Intel Xeon 6975P-C).", "r²SCAN stresses of the perfect crystal, for its volume, in our DFT code (2 atoms): 14 s on 8 vCPUs (AMD EPYC).", "r²SCAN relaxation in our DFT code, in which at least one calculation stopped for want of memory, 2 runs: 630 to 1,100 s each on 16 vCPUs (AMD EPYC, Intel Xeon).", "r²SCAN relaxation in our DFT code, 2 runs (216 atoms): 29 to 47 s each on one H100.", "r²SCAN residual resistivity in our DFT code, in which at least one calculation stopped for want of memory: 615 s on 16 vCPUs (Intel Xeon).", "r²SCAN residual resistivity in our DFT code (216 atoms): 28 s on one H100.", "PBEsol residual resistivity in our DFT code, in which at least one calculation stopped for want of memory: 387 s on 16 vCPUs (Intel Xeon).", "PBEsol residual resistivity in our DFT code (216 atoms): 24 s on one H100.", "RPBE residual resistivity in our DFT code, in which at least one calculation stopped for want of memory: 267 s on 16 vCPUs (AMD EPYC).", "RPBE residual resistivity in our DFT code (216 atoms): 33 s on one H100.", "LAK residual resistivity in our DFT code, in which at least one calculation stopped for want of memory: 230 s on 16 vCPUs (Intel Xeon).", "LAK residual resistivity in our DFT code (216 atoms): 31 s on one H100."]}